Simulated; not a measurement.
{"formula": "Ni3Pt2Si2", "space_group": "C2/m", "property": "relaxed structure and formation energy", "method": {"name": "r²SCAN", "program": "our DFT code", "known_error": "On alloys and other crystals with few anions or none in our tests, it missed measured formation enthalpies by 0.05 eV per atom and volumes by 1.5% on average. Its competing phases and elements may have used any of our builds. Put on one zero, their energies agreed within 0.13 meV per atom in nine of ten, but about one magnetic run in fifty ended in another state."}, "notes": ["A learned potential took the relaxation's first steps, and DFT finished it. No distortion of lower symmetry was looked for, except any that an order of spins or orbitals brings, so the crystal may be unstable against one.", "The values with spin–orbit coupling rest on a further run, with no atom moved. All the others leave it out. In our tests on six compounds, our DFT code and VASP differed by 0.01 eV per atom on average in the coupling's effect on the formation energy.", "The hull is built from a list of measured and predicted phases of these elements, in the same method. Most of those were relaxed by a learned potential and then loosely by DFT, which in a few left the potential's cell as it was.", "In our tests the cohesive energies of 22 transition metals missed by 0.4 eV per atom on average, and a compound carries its elements' errors in proportion.", "The states at the Fermi level are averaged over about 0.1 eV.", "A label such as Ni1 counts that element's sites, in the structure's order.", "The formation energy is relative to ferromagnetic fcc Ni, fcc Pt and diamond Si.", "Our list of phases has no other structure of this formula, so none was compared."], "structure": {"cell": {"a": 8.141, "b": 3.642, "c": 6.166, "beta": 109.2}, "sites": [["Ni", "2a", 0, 0, 0], ["Ni", "4i", 0.1259, 0, 0.4335], ["Pt", "4i", 0.3647, 0, 0.2144], ["Si", "4i", 0.3359, 0, 0.7859]], "relaxed_in": "r²SCAN", "before_relaxation": {"source": "a calculated one from the Alexandria database", "space_group": "C2/m", "cell": {"a": 8.235, "b": 3.673, "c": 6.222, "beta": 109.21}, "sites": [["Ni", "2a", 0, 0, 0], ["Ni", "4i", 0.1257, 0, 0.4337], ["Pt", "4i", 0.3648, 0, 0.2144], ["Si", "4i", 0.3358, 0, 0.7861]]}}, "values": {"formation_energy_eV_per_atom": -0.523, "energy_above_hull_meV_per_atom": 57, "cohesive_energy_eV_per_atom": 5.47, "band_gap_eV": 0.0, "states_at_fermi_level_per_eV_per_atom": 0.43, "unenhanced_sommerfeld_coefficient_mJ_per_K2_per_mol_of_atoms": 1.02, "density_g_per_cm3": 11.97, "volume_Å3_per_atom": 12.33, "magnetic_order": "none", "formation_energy_with_spin_orbit_eV_per_atom": -0.508, "band_gap_with_spin_orbit_eV": 0.0, "states_at_fermi_level_with_spin_orbit_per_eV_per_atom": 0.44, "dimensions_of_bonding": 3, "is_polar": false, "nearest_neighbours_Å": {"Ni–Si": 2.28, "Pt–Si": 2.44}, "neighbours": {"Ni1": "4 Si at 2.38 Å, 2 Ni at 2.53 Å and 6 Pt (4 at 2.69 and 2 at 2.82 Å)", "Ni2": "3 Si (1 at 2.28 and 2 at 2.35 Å), 4 Ni (1 at 2.44, 1 at 2.53 and 2 at 2.64 Å) and 5 Pt (1 at 2.71, 2 at 2.79 and 2 at 2.81 Å) [distorted cuboctahedron]", "Pt": "4 Si (1 at 2.44, 2 at 2.45 and 1 at 2.57 Å) and 8 Ni at 2.69 to 2.82 Å", "Si": "5 Ni (1 at 2.28, 2 at 2.35 and 2 at 2.38 Å) and 4 Pt (1 at 2.44, 2 at 2.45 and 1 at 2.57 Å)"}, "shortest_distances_of_other_pairs_Å": {"Si–Si": 3.08, "Pt–Pt": 3.25}, "lowest_mixture_of_other_formulas": [{"formula": "Ni3Si", "space_group": "Pm-3m", "share_of_atoms": 0.571, "formation_energy_eV_per_atom": -0.437, "structure_is_from": "the Materials Project"}, {"formula": "Pt2Si", "space_group": "I4/mmm", "share_of_atoms": 0.429, "formation_energy_eV_per_atom": -0.769, "structure_is_from": "the Materials Project"}], "energy_above_that_mixture_meV_per_atom": 57}, "notes_on_the_results": {"notes": ["The relaxed crystal is itself among the listed phases, one from Alexandria.", "No lower state came from starting with parallel or opposed spins."]}, "run_times": {"relaxation_and_ground_state": ["The learned potential PET-OMat, first guess at the structure, which DFT may not use (7 atoms): 8 s on 4 vCPUs (AMD EPYC).", "Our DFT code, r²SCAN single point, 9 runs (7 atoms): from 12 s (450 k-points, light settings) to 45 s (400 k-points, spin-polarised, light settings) on 4 vCPUs (Intel Xeon), summing to 3.6 min.", "Our DFT code, r²SCAN single point, 5 runs: from 13 s (7 atoms, 1,152 k-points) to 19 s (14 atoms, 200 k-points, spin-polarised, light settings) on 16 vCPUs (Intel Xeon), summing to 75 s.", "Our DFT code, r²SCAN relaxation (7 atoms, 480 k-points, 6 steps): 11 s on 16 vCPUs (Intel Xeon).", "Our DFT code, r²SCAN single point with band energies (7 atoms, 576 k-points, bands at 743 k-points): 10 s on 16 vCPUs (Intel Xeon).", "Our DFT code, r²SCAN single point with density of states (7 atoms, 240 k-points, 1,920-point k-mesh for the density of states): 7 s on 16 vCPUs (Intel Xeon).", "Our DFT code, r²SCAN+SOC single point with density of states (7 atoms, 240 k-points, 1,920-point k-mesh for the density of states): 33 s on 16 vCPUs (Intel Xeon).", "Together these used 51 vCPU-minutes."]}}